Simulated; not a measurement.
{"formula": "Y3CuSnSe7", "space_group": "P6_3", "property": "elastic stiffness", "method": {"name": "r²SCAN, from the stresses under strains of about 1% with the atoms relaxed, at 0 K", "program": "dft", "known_error": "In our tests of r²SCAN on semiconductors and insulators without moments, the bulk modulus was typically 6% from the measured one (167 crystals), and the shear modulus 4%, mostly too high (57)."}, "notes": ["The constants are the independent ones, in Voigt's notation, with x along a and y in the plane of a and b.", "The first three moduli are a polycrystal's, as Hill's means of Reuss's and Voigt's bounds, and they give the sound speeds and the Debye temperature. The hydrostatic bulk modulus is a single crystal's, in the limit of zero pressure. The minimum conductivity is Cahill's estimate of what vibrations alone would carry in the same solid fully disordered, at high temperature, and isn't the crystal's.", "An elastically stable crystal can still have unstable vibrations.", "The values leave out spin–orbit coupling.", "The remaining notes are on the crystal's structure and ground state.", "r²SCAN puts Cu's and Ag's filled d levels too high, so such a compound's gap is typically 0.6 to 1.1 eV too narrow, and can close."], "structure": {"cell": {"a": 10.2, "c": 6.519}, "sites": [["Y", "6c", 0.1545, 0.3584, 0], ["Cu", "2a", 0, 0, 0.3942], ["Sn", "2b", "1/3", "2/3", 0.5707], ["Se", "2b", "1/3", "2/3", 0.1831], ["Se", "6c", 0.0802, 0.5585, 0.7513], ["Se", "6c", 0.1183, 0.2631, 0.4216]], "relaxed_in": "r²SCAN", "starting_structure": "a calculated one from the Materials Project"}, "values": {"bulk_modulus_GPa": 54.1, "shear_modulus_GPa": 24.7, "young_modulus_GPa": 64.4, "poisson_ratio": 0.3, "elastically_stable": true, "elastic_constants_GPa": {"C11": 96.7, "C12": 38.9, "C13": 39.6, "C33": 65.6, "C44": 25.2}, "density_g_per_cm3": 5.66, "hydrostatic_bulk_modulus_GPa": 53.2, "bulk_modulus_bounds_GPa": [53.2, 55.0], "shear_modulus_bounds_GPa": [24.2, 25.3], "universal_anisotropy_index": 0.25, "bulk_over_shear_modulus": 2.19, "young_moduli_along_x_y_z_GPa": [69.7, 69.7, 42.5], "linear_compressibilities_along_x_y_z_per_TPa": [4.51, 4.51, 9.79], "longitudinal_sound_speed_km_per_s": 3.92, "transverse_sound_speed_km_per_s": 2.09, "mean_sound_speed_km_per_s": 2.33, "debye_temperature_K": 239, "minimum_lattice_thermal_conductivity_W_per_m_K": 0.53}, "measured": ["Measured: density 5.8564 g/cm³ (hexagonal, calculated from X-ray cell)."], "ground_state": {"method": "r²SCAN", "program": "dft", "energy_above_hull_meV_per_atom": 31, "magnetic_order": "none"}, "run_times": {"this_property": ["r²SCAN relaxation in a fixed cell for the elastic constants, 5 runs (24 atoms, 45 k-points): from 24 s (3 steps) to 4.1 min (5 steps) on 16 vCPUs (Intel Xeon), summing to 7.7 min."]}}